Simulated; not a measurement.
{"formula": "KBa2IrO4", "space_group": "I4/mmm", "property": "magnetic ordering temperature, exchange couplings and magnons", "method": {"name": "r²SCAN linear response, with a classical Monte Carlo", "program": "The DFT code and UppASD 6.0.2"}, "notes": ["These values belong to the calculated collinear order, which may well not be the real one, and another order would have others.", "The spins are turned slightly, with all the electrons free to relax, and the energy is mapped on E = −Σ J e·e over pairs of unit vectors, so a positive J favours parallel spins.", "The model leaves out anisotropy, which can hold a collinear order against a small gain.", "The Curie–Weiss temperature is much rougher than an ordering temperature, and can have the wrong sign where couplings compete.", "A coupling's neighbours are the number of such pairs that an atom of its first site has, on average.", "With the same couplings, quantum spins S would have mean-field and Curie–Weiss temperatures (S + 1)/S times as large as these classical ones.", "The values leave out spin–orbit coupling.", "The remaining notes are on the crystal's structure and ground state.", "The magnetic orders were compared without spin–orbit coupling, which is strong on Ir, and can change which is lowest.", "r²SCAN can choose the wrong magnetic order, or give one to a crystal that really has none."], "caution": "Some of these results are doubtful; see the notes after them.", "structure": {"cell": {"a": 6.297, "c": 7.185}, "sites": [["K", "2a", 0, 0, 0], ["Ba", "4d", 0, 0.5, 0.25], ["Ir", "2b", 0, 0, 0.5], ["O", "8h", 0.2799, 0.2799, 0]], "relaxed_in": "r²SCAN", "starting_structure": "a calculated one from the Alexandria database"}, "values": {"neel_temperature_K": null, "mean_field_temperature_K": null, "curie_weiss_temperature_K": -36, "model_keeps_the_order": false, "magnon_bandwidth_meV": null, "mean_spins_with_what_they_induce_μB": {"Ir": 1.98}, "chief_couplings": [{"pair": "Ir–Ir", "distance_Å": 5.72, "neighbours": 4, "spins": "opposed", "J_meV": -1.39}, {"pair": "Ir–Ir", "distance_Å": 5.72, "neighbours": 4, "spins": "parallel", "J_meV": -0.13}, {"pair": "Ir–Ir", "distance_Å": 6.3, "neighbours": 4, "spins": "opposed", "J_meV": -0.71}, {"pair": "Ir–Ir", "distance_Å": 7.19, "neighbours": 2, "spins": "parallel", "J_meV": -0.07}, {"pair": "Ir–Ir", "distance_Å": 8.9, "neighbours": 2, "spins": "parallel", "J_meV": -0.14}, {"pair": "Ir–Ir", "distance_Å": 8.9, "neighbours": 2, "spins": "parallel", "J_meV": 0.01}]}, "ground_state": {"method": "r²SCAN", "program": "dft", "energy_above_hull_meV_per_atom": 18, "magnetic_order": "antiferromagnetic"}, "notes_on_the_results": {"notes": ["In this calculation it is an insulator. The moment on O (0.28 μB) counts as induced, and not as a spin. Induced moments are by Hirshfeld's partitioning.", "All of one atom's couplings add up to: Ir +7.53 meV. In such a sum each counts as positive where it favours this order. The model fades them out between 7 and 14 Å, and each sum is of the faded ones, though the chief couplings are given whole. Pairs that the crystal's symmetry relates have different couplings in this order, which no Heisenberg model on a rigid lattice would give. One cause may be that the order strains the cell, so that the pairs' lengths differ from those listed by up to 0.16 Å. The couplings are therefore averaged for all but the magnons, and then add up to: Ir +2.47 meV. In the model, parallel spins lie 5.9 meV per spin above this order, with the structure held.", "Cooled in UppASD, the model ends in a spiral or canted state, 0.23 meV per spin below this order. That gain is 15.9% of the cooled state's energy. In that state the Ir–Ir pairs at 5.72 Å that are parallel in this order have a mean cosine of −0.35, and the Ir–Ir pairs at 6.30 Å that are opposed in this order have a mean cosine of +0.35.", "In a classical Monte Carlo (UppASD) the cooled state orders at 4.2 K, against 11 K in mean field. Since that state isn't the collinear order that was calculated, neither of its temperatures is given as a value. Couplings from small turns may not hold so far from the calculated order, so they suggest only that turning some spins would lower it.", "The response is on a k-mesh of 108 points, with a smearing of 0.05 eV.", "The remaining notes are on the crystal's structure and ground state.", "In its magnetic order, a distortion strains the crystal by up to 1.8% and shifts atoms by up to 0.03 Å, which is averaged out in the structure that is given.", "Without a U, the gap in r²SCAN of a compound with moments on an open d shell can be several times too narrow."]}, "run_times": {"this_property": ["r²SCAN single point (16 atoms, 63 k-points, spin-polarised, light settings): 15 s on 4 vCPUs (Intel Xeon).", "r²SCAN single point with exchange couplings (16 atoms, 108 k-points, spin-polarised): 5.0 min on 16 vCPUs (Intel Xeon).", "UppASD, classical Heisenberg Monte Carlo temperature scan with the model's ground state and spin waves (2 spins and 70 couplings per cell, supercells of some thousands of spins): 5.5 min on 2 vCPUs (AMD EPYC).", "Together these used 93 vCPU-minutes."]}}